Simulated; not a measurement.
{"formula": "CsBF4", "space_group": "Pnma", "property": "Seebeck coefficient against doping and temperature", "of": {"carriers": "electrons"}, "method": {"name": "Boltzmann equation at a constant relaxation time, on r²SCAN's bands with spin–orbit coupling", "program": "The DFT code and BoltzTraP2 26.3.1", "known_error": "In our only tests with gaps over 1 eV in r²SCAN, on three oxides and TiCoSb, whose gaps reach 2.2 eV, it fell short of all 14 measured coefficients, typically by a third. Our checks add no k-points between the lines that a note describes, so a value can occasionally be off by several times what they show, above all where many bands cross near an edge, as in a supercell."}, "notes": ["Each mass is that of one parabolic band with as many electrons and the same conductivity or Seebeck coefficient.", "The values without an axis are for grains of all orientations side by side.", "While one sign of carrier conducts, the coefficient depends on how the relaxation time changes with energy, and not on its length. The second set of values has scattering in proportion to the density of states, which in doped crystals missed measurements by more, nearly always falling short, and sometimes had the wrong sign.", "The highest power factor is sought among the dopings of 10¹⁷ to 10²¹ per cm³ that give the coefficient the carriers' own sign, and leave the Fermi level within 0.5 eV of the gap.", "Doping only moves the Fermi level in the static crystal's bands, which is crude at 10²¹ per cm³. Phonon drag and polarons are left out, and whether the crystal can be so doped or so heated isn't calculated.", "The remaining notes are on the crystal's structure and ground state.", "The gap of a halide in r²SCAN is typically 25 to 35% too narrow, by our tests."], "caution": "The crystal's structure or ground state is in some doubt; see the notes after the results.", "structure": {"cell": {"a": 9.73, "b": 5.702, "c": 7.653}, "sites": [["Cs", "4c", 0.1967, 0.25, 0.1559], ["B", "4c", 0.0406, 0.25, 0.7047], ["F", "4c", 0.1237, 0.25, 0.556], ["F", "4c", 0.4013, 0.25, 0.8405], ["F", "8d", 0.0693, 0.0494, 0.806]], "relaxed_in": "r²SCAN", "starting_structure": "a measured one from the Crystallography Open Database"}, "values": {"net_doping_per_cm3": [1e+18, 1e+19, 1e+20, 1e+21], "seebeck_coefficient_microvolt_per_K": {"300 K": [-416, -224, -74, null], "600 K": [-506, -310, -133, null], "900 K": [-559, -362, -176, null]}, "seebeck_coefficient_with_scattering_by_density_of_states_microvolt_per_K": {"300 K": [-372, -184, -50, null], "600 K": [-460, -265, -96, null], "900 K": [-511, -315, -134, null]}, "seebeck_coefficient_by_axis_microvolt_per_K": {"a": {"300 K": [null, null, -74, null], "600 K": [-506, -310, -133, null], "900 K": [-559, -362, -176, null]}, "b": {"300 K": [-416, -225, -75, null], "600 K": [-506, -310, -133, null], "900 K": [-560, -362, -176, null]}, "c": {"300 K": [null, -224, -75, null], "600 K": [-506, -310, -132, null], "900 K": [-560, -362, -177, null]}}, "conductivity_over_relaxation_time_1e18_per_ohm_m_s": {"300 K": [0.051, 0.51, 4.9, null], "600 K": [0.05, 0.5, 4.9, null], "900 K": [0.049, 0.48, 4.8, null]}, "conductivity_over_relaxation_time_by_axis_1e18_per_ohm_m_s": {"a": {"300 K": [null, null, 4.7, null], "600 K": [0.048, 0.48, 4.7, null], "900 K": [0.047, 0.47, 4.6, null]}, "b": {"300 K": [0.053, 0.53, 5.1, null], "600 K": [0.052, 0.52, 5.1, null], "900 K": [0.051, 0.51, 5.0, null]}, "c": {"300 K": [null, 0.5, 4.9, null], "600 K": [0.049, 0.49, 4.8, null], "900 K": [0.048, 0.48, 4.7, null]}}, "fermi_level_above_the_conduction_band_bottom_eV": {"300 K": [-0.06, 0.01, 0.14, null], "600 K": [-0.17, -0.05, 0.12, null], "900 K": [-0.31, -0.13, 0.09, null]}, "conductivity_mass_in_electron_masses": {"300 K": [0.56, 0.56, 0.57, null], "600 K": [0.57, 0.57, 0.58, null], "900 K": [0.58, 0.58, 0.59, null]}, "seebeck_mass_in_electron_masses": {"300 K": [0.55, 0.55, 0.55, null], "600 K": [0.55, 0.55, 0.56, null], "900 K": [0.56, 0.56, 0.56, null]}, "highest_power_factor_over_relaxation_time_1e10_W_per_m_K2_s": {"300 K": 3.1, "600 K": 8.6, "900 K": 16}, "doping_at_that_power_factor_per_cm3": {"300 K": 4e+19, "600 K": 1e+20, "900 K": 2e+20}, "seebeck_coefficient_at_that_power_factor_microvolt_per_K": {"300 K": -130, "600 K": -135, "900 K": -134}, "gap_of_these_bands_eV": 8.71}, "ground_state": {"method": "r²SCAN", "program": "dft", "energy_above_hull_meV_per_atom": 0, "magnetic_order": "none"}, "notes_on_the_results": {"notes": ["The bands have a gap of 8.71 eV, against a gap of 8.71 eV without spin–orbit coupling.", "Within 0.3 eV of their bottom, the conduction bands have minima at Γ (one valley).", "The sums count the calculated bands' states within 1.2 eV of the band edges, with BoltzTraP2's limit on the Fermi function's argument (fd._FD_XMAX) set to 60. For the second set, our script finds the mean squared velocity at each energy in bins of 0.005 meV, on up to eight randomly shifted k-meshes.", "BoltzTraP2 interpolated the bands from 219 k-points that symmetry leaves distinct, and misses further points near the edges by about 1 meV. The crystal's lattice planes lie up to 9.7 Å apart, so each k-point near a band edge was put on a line of 12 across the zone, at right angles to those planes. As a check, the sums were repeated with lines of half as many, and with a Fourier series that is smoother from one line to the next, each time with other random shifts. That changes the given tables of Seebeck coefficients and conductivities by 5% or less, with a coefficient's size taken as at least 86 μV/K and at most 500. Any that it changes by over 5%, or doesn't give, is null, as is an axis's coefficient wherever its conductivity is. So is any mass or power factor that rests on one, or itself changes by over 10%, or whose best doping isn't settled.", "A Seebeck coefficient is also null where the Fermi level would lie over 0.5 eV beyond the gap, which wasn't calculated.", "The remaining notes are on the crystal's structure and ground state.", "Learned potentials relaxed some other structures of this formula and put them higher, and DFT didn't calculate them, so one may still be lower."]}, "run_times": {"this_property": ["r²SCAN+SOC single point with band energies, 3 runs (24 atoms, 24 k-points): from 13 s (bands at 25 k-points) to 57 s (bands at 61 k-points) on 16 vCPUs, summing to 94 s.", "r²SCAN+SOC single point with band energies (24 atoms, 24 k-points, bands at 151 k-points): 3.9 min on 16 vCPUs (Intel Xeon).", "BoltzTraP2, band interpolation and Boltzmann transport, 3 runs (24 atoms, 26 bands): from 20 s to 28 s (both of those: 219 irreducible k-points) on 4 vCPUs (AMD EPYC), summing to 75 s.", "BoltzTraP2, band interpolation and search for valleys (24 atoms, 26 bands, 74 irreducible k-points): 2 s on 4 vCPUs (AMD EPYC).", "Together these used 92 vCPU-minutes."]}}